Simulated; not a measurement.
{"formula": "LaAlO3", "space_group": "R-3c", "property": "a dopant's or impurity's charge states, levels and formation energy", "of": {"defect": "Co on Al's site"}, "series": ["Guests on Al's site in LaAlO3 (R-3c)", "Co on Al's site in different crystals"], "results": {"r²SCAN": {"method": {"name": "r²SCAN supercell at one k-point, searched from several starting structures in PBEsol, corrected for its size, and set against HSE06's band edges", "program": "VASP 6.6.1 for the supercells and the alignment of the band edges, and our DFT code for the host's permittivities, gap in HSE06 and competing phases, with our own scripts for the search, the relaxations and the size correction", "known_error": "As it's run here, against 45 measured levels of 3d metals on a site (19 in Si or Ge), this method was 0.21 eV off on average, or 17% of the gap (101% at worst), and mostly too high, where guessing mid-gap is 24% off. Any that it didn't find in the gap (8) count as at its edge. That missed our pass mark, since it often mistook the change from one guest to another. As it's run here, 30 levels of 3d metals were 0.19 eV from measured ones on average, or 22% of their mean depth, and mostly too high. Any that it didn't find in the gap (1) count as at its edge. The tests of the method as it's run here weren't blind: the calculation, and our rules for which values count, were refined after results on those cases had been seen, though nothing was fitted to them. With earlier builds and no larger supercell, a blind test passed our mark on 28 levels of Ti to Cu, nearly all in tetrahedral semiconductors, whose depths were 0.18 eV from measured ones on average (21% of the mean depth), though both in gaps of over 3.5 eV were 0.8 eV too high. Formation energies were checked only for 8 interstitial 3d metals in Si, and were 0.43 eV (16%) from measured ones on average, and mostly too low.", "formation_energies": "They are VASP's, all lowered by 0.15 eV, which is our DFT code's difference from it on single points at a charge of 0, each with its own elements. That is because VASP's PAW files here are lighter. At a charge of +2 the shifted energy still lies about 0.14 eV above our DFT code's."}, "values": {"host_band_gap_in_HSE06_eV": 5.32, "stable_charges": [2, 1, 0, -1, -2], "transition_levels": [{"charges": "+2/+1", "above_valence_band_eV": 0.62, "below_conduction_band_eV": 4.7}, {"charges": "+1/0", "above_valence_band_eV": 1.36, "below_conduction_band_eV": 3.96}, {"charges": "0/-1", "above_valence_band_eV": 3.26, "below_conduction_band_eV": 2.06}, {"charges": "-1/-2", "above_valence_band_eV": 4.76, "below_conduction_band_eV": 0.56}], "formation_energy_with_fermi_level_at_valence_band_top_eV": {"+2": -1.97, "+1": -1.35, "0": 0.01, "-1": 3.27, "-2": 8.02}, "formation_energy_with_fermi_level_in_mid_gap_eV": 0.01, "growth_for_these_energies": {"favours_the_defect": "most", "chemical_potentials_from_elements_at_0_K_eV": {"Co": 0.0, "Al": -5.19}, "in_equilibrium_with": ["solid LaCoO₃ from the Materials Project"]}, "unpaired_electrons": {"+2": 2, "+1": 1, "0": 0, "-1": 3, "-2": 2}, "capture_of_a_carrier": {"charge_before": 1, "captures": "electron", "zero_phonon_line_eV": 3.96, "relaxation_energy_eV": 0.69, "mean_phonon_energy_meV": 75, "huang_rhys_factor": 9.3, "classical_barrier_to_nonradiative_capture_eV": 3.87, "emission_peak_if_radiative_eV": 3.27, "emission_width_at_300_K_eV": 0.56}, "further_charges_may_be_stable": true}, "bader_charges": {"method": "Bader's partition of r²SCAN's density in our DFT code, on VASP's structures and spins, in units of e. They are usually much smaller than formal charges.", "by_the_cell's_charge": {"+2": {"guest": 1.76, "atom_that_it_replaces": 2.6, "nearest_neighbours": [{"element": "O", "count": 6, "mean_charge": -1.26, "in_the_perfect_crystal": -1.58}]}, "+1": {"guest": 1.68, "atom_that_it_replaces": 2.6, "nearest_neighbours": [{"element": "O", "count": 6, "mean_charge": -1.33, "in_the_perfect_crystal": -1.58}]}, "0": {"guest": 1.49, "atom_that_it_replaces": 2.6, "nearest_neighbours": [{"element": "O", "count": 6, "mean_charge": -1.4, "in_the_perfect_crystal": -1.58}]}, "−1": {"guest": 1.36, "atom_that_it_replaces": 2.6, "nearest_neighbours": [{"element": "O", "count": 6, "mean_charge": -1.48, "in_the_perfect_crystal": -1.58}]}, "−2": {"guest": 0.93, "atom_that_it_replaces": 2.6, "nearest_neighbours": [{"element": "O", "count": 6, "mean_charge": -1.49, "in_the_perfect_crystal": -1.58}]}}}, "second_code": {"method": "Our DFT code repeated the stable states in r²SCAN as single points on VASP's structures and spins, with its own PAW files and its own energies of the elements. It then searched each for a lower electronic state, with the spin free and the atoms held. The structures, the band edges, any change in a larger supercell and any hydrogen-like estimate are taken from the first calculation, so those aren't checked.", "levels_above_valence_band": {"(+2/+1)": {"VASP_eV": 0.62, "dft_eV": 0.66, "difference_as_percent_of_the_gap": 0.7}, "(+1/0)": {"VASP_eV": 1.36, "dft_eV": 1.46, "difference_as_percent_of_the_gap": 1.9}, "(0/−1)": {"VASP_eV": 3.26, "dft_eV": 3.29, "difference_as_percent_of_the_gap": 0.6}, "(−1/−2)": {"VASP_eV": 4.76, "dft_eV": 4.74, "difference_as_percent_of_the_gap": -0.2}}, "formation_energy_from_the_elements_in_mid_gap": {"VASP_eV": 5.35, "dft_eV": 5.2, "difference_as_percent": -2.8}, "search_by_charge": {"+2": "It found no state more than 0.05 eV lower.", "+1": "It found no state more than 0.05 eV lower.", "0": "It found no state more than 0.05 eV lower.", "−1": "It found no state more than 0.05 eV lower.", "−2": "It found no state more than 0.05 eV lower."}}, "g0w0": {"method": "Our DFT code ran G₀W₀ from r²SCAN, without spin–orbit coupling, on the host's own cell, with a k-mesh of 3×3×3, and on the defect's closed shells, with the supercell's 80 sites and one k-point. A closed shell's quasiparticle gives the level with the atoms held, and our own code corrects that for the cell's size, taking its charge as a point. VASP's energy of the relaxation that follows is added where an electron leaves, and subtracted where one arrives. A level that takes several electrons at once is the mean of its steps. These levels weren't converged in the cell's size or checked against measurements, and a d or f level can depend strongly on the functional from which G₀W₀ starts.", "host's_gap_eV": 5.89, "levels": {"(+1/0)": {"r²SCAN's_level_as_percent_of_HSE06's_gap": 26, "G₀W₀'s_level_above_its_valence_band_eV": 1.39, "as_percent_of_its_gap": 24, "steps": [{"from_charge": 0, "to_charge": 1, "G₀W₀'s_level_with_the_atoms_held_eV": 0.71, "r²SCAN's_relaxation_energy_eV": 0.69}]}}}}, "HSE06": {"method": {"name": "HSE06 supercell at one k-point, with the atoms relaxed from where r²SCAN left them after a search in PBEsol, and also from where the other hybrid did, and corrected for its size", "program": "Our DFT code, after the semilocal runs in VASP 6.6.1, with our own scripts for the search, the relaxations and the size correction", "known_error": "As it's run here, against 45 measured levels of 3d metals on a site (19 in Si or Ge), this method was 0.18 eV off on average, or 16% of the gap (101% at worst), where guessing mid-gap is 24% off. Any that it didn't find in the gap (7) count as at its edge. That missed our pass mark, since it often mistook the change from one guest to another. As it's run here, 30 levels of 3d metals were 0.18 eV from measured ones on average, or 21% of their mean depth. Any that it didn't find in the gap (5) count as at its edge. The tests of the method as it's run here weren't blind: the calculation, and our rules for which values count, were refined after results on those cases had been seen, though nothing was fitted to them."}, "values": {"host_band_gap_eV": 5.48, "stable_charges": [2, 1, 0, -1, -2], "transition_levels": [{"charges": "+2/+1", "above_valence_band_eV": 0.0, "below_conduction_band_eV": 5.48}, {"charges": "+1/0", "above_valence_band_eV": 0.97, "below_conduction_band_eV": 4.51}, {"charges": "0/-1", "above_valence_band_eV": 2.59, "below_conduction_band_eV": 2.89}, {"charges": "-1/-2", "above_valence_band_eV": 5.17, "below_conduction_band_eV": 0.31}], "capture_of_a_carrier": {"charge_before": 1, "captures": "electron", "zero_phonon_line_eV": 4.51, "relaxation_energy_eV": 0.82, "mean_phonon_energy_meV": 78, "huang_rhys_factor": 10.6, "classical_barrier_to_nonradiative_capture_eV": 4.14, "emission_peak_if_radiative_eV": 3.69, "emission_width_at_300_K_eV": 0.63}}}, "DD-RSH-CAM": {"method": {"name": "DD-RSH-CAM supercell at one k-point, with the atoms relaxed from where r²SCAN left them after a search in PBEsol, and also from where the other hybrid did, and corrected for its size", "program": "Our DFT code, after the semilocal runs in VASP 6.6.1, with our own scripts for the search, the relaxations and the size correction", "known_error": "As it's run here, against 42 measured levels of 3d metals on a site (19 in Si or Ge), this method was 0.23 eV off on average, or 19% of the gap (89% at worst), where guessing mid-gap is 24% off. Any that it didn't find in the gap (7) count as at its edge. That missed our pass mark, since it often mistook the change from one guest to another. It gave no value for 3 more. As it's run here, 27 levels of 3d metals were 0.44 eV from measured ones on average, or 51% of their mean depth. We count that as a miss. Any that it didn't find in the gap (7) count as at its edge. It gave no value for 3 more, which may be the harder ones. The tests of the method as it's run here weren't blind: the calculation, and our rules for which values count, were refined after results on those cases had been seen, though nothing was fitted to them."}, "values": {"host_band_gap_eV": 6.42, "stable_charges": null, "transition_levels": [{"charges": "0/-1", "above_valence_band_eV": null, "below_conduction_band_eV": null}]}}}, "agreement": "The functionals r²SCAN and HSE06 agree that this defect can turn positive (a donor level) or negative (an acceptor level), and that it is stable at a charge of +2, +1, 0, −1 and −2. A level counts here however deep it is, and needn't dope the crystal. Further charges may be stable in r²SCAN. The defect has no settled list of charges in DD-RSH-CAM. Of the levels that can be compared, (0/−1) differs most: r²SCAN and HSE06 put it 61% and 47% of the way up their gaps, and differ by 14% of the gap. Levels that aren't settled in DD-RSH-CAM are left out of this comparison, and may differ more. These results aren't independent: the hybrids start from r²SCAN's structures and spins, or from each other's, and try no other charge, and r²SCAN takes HSE06's band edges. At a charge of +4 their spins differ, with a net moment of 0 μB in r²SCAN, 2 μB in HSE06 and 2 μB in DD-RSH-CAM. At a charge of +1 their spins differ, with a net moment of 1 μB in r²SCAN, 1 μB in HSE06 and 5 μB in DD-RSH-CAM. At a charge of 0 their spins differ, with a net moment of 0 μB in r²SCAN, 0 μB in HSE06 and 4 μB in DD-RSH-CAM.", "formation_energy_from_the_elements_in_mid_gap": {"about": "The guest comes from its element at 0 K, and any atom that it replaces returns to its own, so no compound limits their chemical potentials. The Fermi level is in the middle of HSE06's gap, and each method has its own lowest charge there. The elements have r²SCAN's structures and magnetic orders in each method, but for weak moments and moves worth under 0.05 eV, and any change that r²SCAN found in a larger supercell is added in each. Unless it's noted otherwise, the r²SCAN and rev-vdW-DF2 values are VASP's, shifted by our DFT code's difference from it on single points in r²SCAN. The HSE06 value comes from the same code and supercells as its levels, with no dispersion forces. The rev-vdW-DF2 value comes from single points in VASP on r²SCAN's structures and spins, at each charge within 0.5 eV of the lowest in r²SCAN. HSE06's and rev-vdW-DF2's formation energies haven't been checked against measurements. The charge in mid-gap is 0 in r²SCAN, −1 in HSE06, 0 in rev-vdW-DF2. HSE06's value rests on elemental Co, and a hybrid is poorly suited to a magnetic metal.", "r²SCAN": {"program": "VASP, shifted towards our DFT code", "charge": 0, "energy_eV": 5.2}, "HSE06": {"program": "our DFT code", "charge": -1, "energy_eV": 4.61, "by_charge_with_fermi_level_at_valence_band_top_eV": {"+2": 3.8, "+1": 3.8, "0": 4.76, "−1": 7.35, "−2": 12.52}}, "rev-vdW-DF2": {"program": "VASP, shifted towards our DFT code", "charge": 0, "energy_eV": 5.33}, "agreement": {"on_the_sign": "they agree", "spread_eV": 0.72, "spread_as_percent_of_the_mean_size": 14}}, "explaining_quantities": {"about": "These are for the first supercell, and the charges that came out stable, except those whose energy is only an estimate. Each functional relaxes from the last one's structure, and stops once it's predicted to gain under 8 meV more (16 in r²SCAN, after its first step), so distances may be a few hundredths of an Å off its own minimum, or still the last one's. One k-point can split bonds that should be equal, by as much as 6% for a soft centre in a narrow gap, and so a splitting of that size doesn't show a real distortion. A guest's move off its site may be false too. Orbitals are Kohn–Sham ones at the supercell's one k-point, which misses the band edges, and count from that functional's own valence-band top with no correction for the cell's charge, so they aren't transition levels. The nearest atoms needn't all be bonded.", "host_band_edges_on_r²SCAN's_structure_with_the_mean_potentials_aligned": {"r²SCAN": {"valence_band_top_eV": 0.0, "conduction_band_bottom_eV": 4.39}, "HSE06": {"valence_band_top_eV": -0.78, "conduction_band_bottom_eV": 4.54}}, "host_static_permittivity_in_r²SCAN_principal_values": [26.1, 26.1, 29.2], "r²SCAN": {"moments_and_shares": "within VASP's atomic spheres", "nearest_atoms_of_the_replaced_atom_Å": {"O": [1.9, 1.9, 1.9, 1.9, 1.9, 1.9]}, "by_charge": {"+2": {"nearest_atoms_Å": {"O": [1.86, 1.86, 1.86, 1.86, 1.87, 1.87]}, "guest_off_its_site_Å": 0.0, "largest_move_of_a_host_atom_Å": 0.06, "the_cell's_moment_μB": 2, "moment_on_the_guest_μB": 1.37, "highest_filled_orbital": {"eV": -0.13, "percent_on_the_guest": 0}, "lowest_empty_orbital": {"eV": 0.14, "percent_on_the_guest": 59}}, "+1": {"nearest_atoms_Å": {"O": [1.88, 1.88, 1.88, 1.88, 1.89, 1.89]}, "guest_off_its_site_Å": 0.0, "largest_move_of_a_host_atom_Å": 0.04, "the_cell's_moment_μB": 1, "moment_on_the_guest_μB": 0.88, "highest_filled_orbital": {"eV": -0.06, "percent_on_the_guest": 50}, "lowest_empty_orbital": {"eV": 0.79, "percent_on_the_guest": 76}}, "0": {"nearest_atoms_Å": {"O": [1.92, 1.92, 1.92, 1.92, 1.92, 1.92]}, "guest_off_its_site_Å": 0.0, "largest_move_of_a_host_atom_Å": 0.03, "the_cell's_moment_μB": 0, "highest_filled_orbital": {"eV": 0.57, "percent_on_the_guest": 73}, "lowest_empty_orbital": {"eV": 3.17, "percent_on_the_guest": 72}}, "-1": {"nearest_atoms_Å": {"O": [2.02, 2.02, 2.02, 2.02, 2.02, 2.02]}, "guest_off_its_site_Å": 0.0, "largest_move_of_a_host_atom_Å": 0.14, "the_cell's_moment_μB": 3, "moment_on_the_guest_μB": 2.64, "highest_filled_orbital": {"eV": 2.11, "percent_on_the_guest": 87}, "lowest_empty_orbital": {"eV": 3.64, "percent_on_the_guest": 88}}, "-2": {"nearest_atoms_Å": {"O": [2.06, 2.06, 2.07, 2.06, 2.07, 2.07]}, "guest_off_its_site_Å": 0.0, "largest_move_of_a_host_atom_Å": 0.18, "the_cell's_moment_μB": 2, "moment_on_the_guest_μB": 1.98, "highest_filled_orbital": {"eV": 3.84, "percent_on_the_guest": 87}, "lowest_empty_orbital": {"eV": 4.8, "percent_on_the_guest": 0}}}}, "HSE06": {"moments_and_shares": "Hirshfeld's and Voronoi's, in our DFT code", "nearest_atoms_of_the_replaced_atom_Å": {"O": [1.9, 1.9, 1.91, 1.91, 1.91, 1.91]}, "by_charge": {"+2": {"nearest_atoms_Å": {"O": [1.82, 1.82, 1.85, 1.85, 1.85, 1.85]}, "guest_off_its_site_Å": 0.0, "largest_move_of_a_host_atom_Å": 0.1, "the_cell's_moment_μB": 2, "moment_on_the_guest_μB": 1.81, "highest_filled_orbital": {"eV": -0.12, "percent_on_the_guest": 0}, "lowest_empty_orbital": {"eV": 1.62, "percent_on_the_guest": 67}}, "+1": {"nearest_atoms_Å": {"O": [1.86, 1.86, 1.87, 1.87, 1.88, 1.88]}, "guest_off_its_site_Å": 0.0, "largest_move_of_a_host_atom_Å": 0.05, "the_cell's_moment_μB": 1, "moment_on_the_guest_μB": 1.01, "highest_filled_orbital": {"eV": -0.11, "percent_on_the_guest": 0}, "lowest_empty_orbital": {"eV": 2.65, "percent_on_the_guest": 76}}, "0": {"nearest_atoms_Å": {"O": [1.91, 1.91, 1.91, 1.91, 1.91, 1.91]}, "guest_off_its_site_Å": 0.0, "largest_move_of_a_host_atom_Å": 0.02, "the_cell's_moment_μB": 0, "highest_filled_orbital": {"eV": -0.07, "percent_on_the_guest": 27}, "lowest_empty_orbital": {"eV": 4.85, "percent_on_the_guest": 67}}, "-1": {"nearest_atoms_Å": {"O": [2.02, 2.02, 2.02, 2.02, 2.03, 2.03]}, "guest_off_its_site_Å": 0.0, "largest_move_of_a_host_atom_Å": 0.14, "the_cell's_moment_μB": 3, "moment_on_the_guest_μB": 2.63, "highest_filled_orbital": {"eV": 1.42, "percent_on_the_guest": 75}, "lowest_empty_orbital": {"eV": 5.91, "percent_on_the_guest": 67}}, "-2": {"nearest_atoms_Å": {"O": [2.07, 2.07, 2.07, 2.07, 2.08, 2.08]}, "guest_off_its_site_Å": 0.0, "largest_move_of_a_host_atom_Å": 0.18, "the_cell's_moment_μB": 2, "moment_on_the_guest_μB": 1.89, "highest_filled_orbital": {"eV": 3.86, "percent_on_the_guest": 82}, "lowest_empty_orbital": {"eV": 5.97, "percent_on_the_guest": 0}}}}, "DD-RSH-CAM": {"moments_and_shares": "Hirshfeld's and Voronoi's, in our DFT code", "nearest_atoms_of_the_replaced_atom_Å": {"O": [1.9, 1.9, 1.9, 1.9, 1.91, 1.91]}, "by_charge": {"+4": {"is_settled": false, "nearest_atoms_Å": {"O": [1.78, 1.85, 1.92, 1.98, 1.98, 2.05]}, "guest_off_its_site_Å": 0.28, "largest_move_of_a_host_atom_Å": 1.12, "the_cell's_moment_μB": 2, "moment_on_the_guest_μB": 3.31, "highest_filled_orbital": {"eV": -0.06, "percent_on_the_guest": 0}, "lowest_empty_orbital": {"eV": 2.27, "percent_on_the_guest": 0}}, "+2": {"is_settled": false, "nearest_atoms_Å": {"O": [1.88, 1.88, 1.94, 1.97, 2.09, 2.11]}, "guest_off_its_site_Å": 0.05, "largest_move_of_a_host_atom_Å": 0.33, "the_cell's_moment_μB": 2, "moment_on_the_guest_μB": 3.33, "highest_filled_orbital": {"eV": -0.12, "percent_on_the_guest": 1}, "lowest_empty_orbital": {"eV": 2.74, "percent_on_the_guest": 2}}, "0": {"is_settled": false, "nearest_atoms_Å": {"O": [1.92, 1.92, 1.98, 1.98, 1.98, 1.98]}, "guest_off_its_site_Å": 0.0, "largest_move_of_a_host_atom_Å": 0.09, "the_cell's_moment_μB": 4, "moment_on_the_guest_μB": 3.37, "highest_filled_orbital": {"eV": -0.07, "percent_on_the_guest": 0}, "lowest_empty_orbital": {"eV": 5.78, "percent_on_the_guest": 78}}, "-1": {"is_settled": false, "nearest_atoms_Å": {"O": [2.03, 2.03, 2.03, 2.03, 2.04, 2.03]}, "guest_off_its_site_Å": 0.0, "largest_move_of_a_host_atom_Å": 0.15, "the_cell's_moment_μB": 3, "moment_on_the_guest_μB": 2.73, "highest_filled_orbital": {"eV": 0.66, "percent_on_the_guest": 62}, "lowest_empty_orbital": {"eV": 6.99, "percent_on_the_guest": 0}}}}}, "structure": {"host": {"relaxed_in": "r²SCAN", "relaxed_by": "our DFT code", "cell": {"a": 5.369, "c": 13.111}, "sites": [["La", "6a", 0, 0, 0.25], ["Al", "6b", 0, 0, 0], ["O", "18e", 0.47, 0, 0.25]], "starting_structure": "a measured one from the Crystallography Open Database"}, "defect_in_r²SCAN": {"supercell_vectors_Å": [[-5.369, 3.1, 8.74], [-5.369, -3.1, -8.74], [0.0, -6.199, 8.74]], "the_16_nearest_atoms_from_the_guest_by_charge_Å": {"+2": [["O", -1.22, 0.92, -1.06], ["O", 1.22, -0.92, 1.06], ["O", 1.39, 0.59, -1.09], ["O", -1.39, -0.59, 1.09], ["O", -0.19, -1.51, -1.08], ["O", 0.19, 1.51, 1.08], ["La", 0.0, 0.0, -3.3], ["La", 0.0, 0.0, 3.3], ["La", 2.72, -1.57, -1.1], ["La", -2.72, 1.57, 1.1], ["La", 0.0, 3.14, -1.1], ["La", 0.0, -3.15, 1.1], ["La", -2.73, -1.57, -1.11], ["La", 2.73, 1.57, 1.11], ["Al", -2.72, -1.58, 2.21], ["Al", 2.72, 1.58, -2.21]], "+1": [["O", -1.23, 0.92, -1.08], ["O", 1.23, -0.92, 1.08], ["O", 1.41, 0.59, -1.1], ["O", -1.41, -0.59, 1.1], ["O", 0.19, 1.53, 1.08], ["O", -0.19, -1.54, -1.09], ["La", 0.0, 0.0, -3.28], ["La", 0.0, 0.01, 3.28], ["La", 2.7, -1.56, -1.09], ["La", 2.7, 1.56, 1.1], ["La", -2.7, -1.55, -1.09], ["La", -2.7, 1.56, 1.1], ["La", 0.01, 3.12, -1.09], ["La", -0.01, -3.12, 1.1], ["Al", 2.71, 1.57, -2.2], ["Al", -2.71, -1.57, 2.2]], "0": [["O", 1.44, 0.63, -1.1], ["O", -1.44, -0.62, 1.11], ["O", -1.27, 0.93, -1.1], ["O", 1.27, -0.93, 1.1], ["O", -0.17, -1.56, -1.1], ["O", 0.17, 1.56, 1.1], ["La", 0.0, 0.0, -3.25], ["La", 0.0, 0.0, 3.25], ["La", -2.67, -1.54, -1.09], ["La", 2.67, -1.54, -1.08], ["La", 2.67, 1.54, 1.09], ["La", -2.67, 1.54, 1.09], ["La", 0.0, -3.09, 1.08], ["La", 0.0, 3.09, -1.08], ["Al", -2.7, -1.57, 2.2], ["Al", 2.7, 1.57, -2.2]], "-1": [["O", 1.52, 0.6, -1.18], ["O", -1.52, -0.6, 1.18], ["O", -1.33, 1.0, -1.14], ["O", 1.33, -0.99, 1.15], ["O", -0.23, -1.67, -1.13], ["O", 0.23, 1.67, 1.13], ["La", 0.0, 0.0, -3.21], ["La", -0.01, 0.01, 3.22], ["La", -0.01, 3.06, -1.07], ["La", 0.01, -3.06, 1.07], ["La", -2.65, -1.53, -1.08], ["La", 2.66, 1.53, 1.08], ["La", -2.68, 1.54, 1.08], ["La", 2.68, -1.55, -1.08], ["Al", -2.71, -1.56, 2.21], ["Al", 2.71, 1.56, -2.21]], "-2": [["O", 1.55, 0.65, -1.19], ["O", -1.55, -0.65, 1.19], ["O", -1.36, 1.04, -1.15], ["O", 1.36, -1.04, 1.15], ["O", 0.24, 1.68, 1.19], ["O", -0.24, -1.68, -1.19], ["La", 0.0, -0.01, -3.16], ["La", 0.0, 0.0, 3.16], ["La", -2.62, -1.51, -1.06], ["La", 2.62, 1.51, 1.06], ["La", 2.63, -1.51, -1.06], ["La", -2.63, 1.51, 1.06], ["La", -0.01, 3.03, -1.06], ["La", 0.01, -3.03, 1.06], ["Al", -2.72, -1.58, 2.22], ["Al", 2.72, 1.58, -2.22]]}}}, "notes": {"on all the methods": ["Charges from +4 to −2 were calculated, in a supercell of 80 atoms whose images lie 10.7 Å apart. There, at one mean-value k-point, away from Γ, VASP relaxed 60 defect structures with PBEsol, and then, with r²SCAN, the best at each charge that the defect held. A relaxation stops, often at its first step in the second functional, once it is predicted to gain under 4 meV more in the first or 8 meV in the second (16 after its first step), and that gain is counted. One that runs out of steps may have up to 50 meV left. The size correction (after Kumagai and Oba) uses a static permittivity of 26 to 29 by axis. Of the structures in PBEsol, 20 began from random distortions, at charges of +2, +1, 0, −1 and −2. Where PBEsol left other forms near the best there, the lowest few were relaxed in r²SCAN too. That stage found no clearly lower state that is counted.", "With r²SCAN, VASP also ran the states that are stable or nearly so in a larger supercell, of 200 atoms whose images lie 14.2 Å apart, but at a charge of +2, a carrier that was held in the first cell didn't stay localised there by our test, which can be too strict. So they all keep the first cell's energies, of which that state's is less sure than usual.", "An electron that might trap itself beside it wasn't sought.", "Only the nearest neighbours are listed, so longer bonds may be left out.", "Every value leaves out spin–orbit coupling, which in r²SCAN hardly changes the host's gap.", "The host was relaxed with its symmetry kept. On a coarser k-mesh that both codes took, VASP's gap with the supercell's PAW files differs from our DFT code's in HSE06 by +0.005 eV (+0.1%), and in DD-RSH-CAM by +0.012 eV (+0.2%).", "DD-RSH-CAM's share of exact exchange comes from the electronic permittivity in r²SCAN, and wasn't made self-consistent. Fitted to the screening in the random-phase approximation on r²SCAN's bands, its inverse range is 1.53 Å⁻¹.", "The search can still miss a lower structure. In 91 settled defects of a random sample, twelve further random starting structures at each charge that they held lowered the least energy at some Fermi level by over 0.1 eV in 11, in r²SCAN's first supercell. The median of those falls was 0.4 eV (17% of the gap), and the largest 1.9 eV. Counting unstable charges too, 27 of 424 states fell by over 0.1 eV. This record's values include no such further random structures.", "To scale any error here, 0.1 eV is 1.9% of this crystal's gap in HSE06. The tests and other runs of ours that the methods' notes cite mostly used earlier builds of the programs."], "on r²SCAN": ["At a charge of +4, HSE06's search found another spin lower, by up to 0.63 eV. That may not have been run or counted in r²SCAN, so its energy there may be too high, and a level wrong or missing.", "Aligned by the mean electrostatic potential, HSE06's valence-band top lies 0.78 eV below r²SCAN's, and its conduction-band bottom 0.14 eV above r²SCAN's, whose gap is 4.39 eV with the supercell's settings. Unless it is said below, a deep level stays put while those edges move, so its depth changes by that edge's shift.", "At a charge of 0, it has 6 O at 1.92 Å, where Al had 6 O at 1.90 Å. At a charge of −1, with three unpaired electrons and 88% of the atoms' spin on one Co, it has 6 O at 2.02 Å, where Al had 6 O at 1.90 Å. At a charge of +1, with one unpaired electron and 89% of the atoms' spin on one Co, it has 6 O at 1.88 Å, where Al had 6 O at 1.90 Å. At a charge of +2, with two unpaired electrons and 71% of the atoms' spin on one Co, it has 6 O at 1.86 Å, where Al had 6 O at 1.90 Å. At a charge of −2, with two unpaired electrons and 87% of the atoms' spin on one Co, it has 6 O at 2.07 Å, where Al had 6 O at 1.90 Å.", "At a charge of +1 the defect can capture an electron from the conduction-band bottom, which frees 3.96 eV. The atoms then move, by 1.4 amu^½ Å in mass-weighted distance, and give 0.69 eV to phonons, so the emission peaks at 3.27 eV. Of that relaxation, 0.39 eV is the correction for the cell's size, mostly for the ions' polarisation beyond it. The motion and its forces are only those within the cell. By the forces that set off that motion, the phonons' mean energy is 75 meV, and so the Huang–Rhys factor is 9.3. That makes the band 0.53 eV wide at half its height in the cold, and 0.56 eV at 300 K. The two states' parabolas cross 3.9 eV up, which is the classical barrier to capture without light. Any error in HSE06's gap passes into these energies. Stiff modes rule the phonons' mean energy, so the Huang–Rhys factor is a lower bound. This isn't the light of a transition within Co's own d or f shells, which wasn't calculated. In our tests of an earlier version of this method in GaN, emission peaks were 0.15 to 0.9 eV too low, or 4 to 26% of its gap.", "Where Co has a partly filled d or f shell, its levels are less sure, since r²SCAN misplaces such a shell. Much of the conduction-band bottom lies on La, whose 4f levels r²SCAN misplaces, so the defect's levels are less sure than usual.", "No formation energy is given at a charge of +4, where the spin that lay lowest in PBEsol had some of its charge in a band, so that the one that was kept may be an excited state.", "O₂ is taken as no richer than at 1000 K and 1 bar, and all else is at 0 K. With the Fermi level less than 1.35 eV above the valence-band top, or less than 2.05 eV below the conduction-band bottom, its energy is below zero, so it would form until it had pushed the Fermi level back.", "The level (+2/+1) lies inside r²SCAN's own valence band, and would leave the gap if it moved with that edge to HSE06's. HSE06 often makes so wide a gap too narrow, by a few tenths of an eV or, in the widest, by over 2 eV, so levels may lie further from one edge or both than is given, and one just inside the true gap may be missed. The edges' error also passes into the formation energies of charged states, and of those with a shallow or localised carrier.", "The chemical potentials rest on energies at 0 K in r²SCAN, by our DFT code, of the elements, the host and any competing phases, each relaxed within its symmetry and searched for lower magnetic states in small cells. Those phases were picked from lists of known and predicted crystals by earlier calculations and learned potentials' estimates, so one may have been missed. Unmeasured cells that seem to be only the host with a little of the guest weren't counted.", "The formation energy depends only on the difference between the two chemical potentials, and other pairs may give the same."], "on HSE06": ["Our DFT code then relaxed the perfect cell and twelve of the defect's structures in HSE06, on the same lattice. The perfect cell's atoms moved by up to 0.03 Å, which gained 0.03 eV, and the defect's structures were given the same moves beforehand. The valence-band top and the gap of 5.48 eV are HSE06's by our DFT code for the crystal's own cell, whose atoms were relaxed likewise, but on a k-mesh and with its symmetry kept. That widened the gap by 0.16 eV.", "At each structure's end our DFT code searched for a lower electronic state, with the net spin free. The atoms were held in that search, so it can miss a state that is lower only once they have moved. At a charge of +4 the state that counts is that search's, with two unpaired electrons, and lies 0.63 eV below the state with no net spin from which the search began, which is part of its gain on relaxing.", "At a charge of +4 the defect was also relaxed from the structure and spin that it has in DD-RSH-CAM, which gave no clearly lower state that it holds tightly. At a charge of +2 the defect was also relaxed from the structure and spin that it has in DD-RSH-CAM, which gave no clearly lower state that it holds tightly. At a charge of +1 the defect was also relaxed from the structure and spin that it has in DD-RSH-CAM, which gave no clearly lower state that it holds tightly. At a charge of 0 the defect was also relaxed from the structure and spin that it has in DD-RSH-CAM, which gave no clearly lower state that it holds tightly.", "As the Fermi level rises through the gap, the defect's charge goes from +2 to +1, then 0, then −1, then −2. (+2/+1) lies 0.00 eV above the valence-band top and 5.48 eV below the conduction-band bottom. (+1/0) lies 0.97 eV above the valence-band top and 4.51 eV below the conduction-band bottom. (0/−1) lies 2.59 eV above the valence-band top and 2.89 eV below the conduction-band bottom. (−1/−2) lies 5.17 eV above the valence-band top and 0.31 eV below the conduction-band bottom.", "Counting from the valence-band top, the study from r²SCAN's energies, in HSE06's gap of 5.32 eV on r²SCAN's structure, has (+2/+1) at 0.62 eV; (+1/0) at 1.36 eV; (0/−1) at 3.26 eV; (−1/−2) at 4.76 eV.", "At a charge of 0, it has 6 O at 1.91 Å, where Al had 6 O at 1.91 Å. At a charge of +1, with one unpaired electron and 92% of the atoms' spin on one Co, it has 6 O at 1.87 Å, where Al had 6 O at 1.91 Å. At a charge of −1, with three unpaired electrons and 88% of the atoms' spin on one Co, it has 6 O at 2.02 Å, where Al had 6 O at 1.91 Å. At a charge of +2, with two unpaired electrons and 86% of the atoms' spin on one Co, it has 6 O at 1.82 to 1.85 Å, where Al had 6 O at 1.91 Å. At a charge of −2, with two unpaired electrons and 90% of the atoms' spin on one Co, it has 6 O at 2.07 Å, where Al had 6 O at 1.91 Å.", "The defect's own relaxation in HSE06 gained 0.82 eV at +4, 0.08 eV at +2, 0.03 eV at +1, 0.02 eV at 0, 0.01 eV at −1 and 0.02 eV at −2.", "At a charge of +1 the defect can capture an electron from the conduction-band bottom, which frees 4.51 eV. The atoms then move, by 1.4 amu^½ Å in mass-weighted distance, and give 0.82 eV to phonons, so the emission peaks at 3.69 eV. Of that relaxation, 0.40 eV is the correction for the cell's size, mostly for the ions' polarisation beyond it. The motion and its forces are only those within the cell. By the forces that set off that motion, the phonons' mean energy is 78 meV, and so the Huang–Rhys factor is 11. That makes the band 0.60 eV wide at half its height in the cold, and 0.63 eV at 300 K. The two states' parabolas cross 4.1 eV up, which is the classical barrier to capture without light. Any error in HSE06's gap passes into these energies. Stiff modes rule the phonons' mean energy, so the Huang–Rhys factor is a lower bound. This isn't the light of a transition within Co's own d or f shells, which wasn't calculated. This hybrid's light, as it's calculated here, wasn't checked against measurement.", "Where Co has a partly filled d or f shell, its levels are less sure, since its starting structures and spins come from semilocal functionals, and a hybrid too can misplace such a shell. Much of the conduction-band bottom lies on La, whose 4f levels r²SCAN misplaces, so the defect's levels are less sure than usual. That near the valence-band top, and at so high a charge, (+2/+1) may not lie in the gap at all, given the error of the correction for the cell's size.", "HSE06 often makes so wide a gap too narrow, by a few tenths of an eV or, in the widest, by over 2 eV, so levels may lie further from one edge or both than is given, and one just inside the true gap may be missed."], "on DD-RSH-CAM": ["Our DFT code then relaxed the perfect cell and eleven of the defect's structures in DD-RSH-CAM, on the same lattice. The perfect cell's atoms moved by up to 0.02 Å, which gained 0.02 eV, and the defect's structures were given the same moves beforehand. The valence-band top and the gap of 6.42 eV are DD-RSH-CAM's by our DFT code for the crystal's own cell, whose atoms were relaxed likewise, but on a k-mesh and with its symmetry kept. That widened the gap by 0.10 eV. DD-RSH-CAM's share of exact exchange falls from 100% at short range to 23% at long range, which is the inverse of the crystal's electronic permittivity, and is half way between at 0.3 Å.", "At a charge of +4, some of the holes are in a bond between the host's own O atoms. In DD-RSH-CAM the lowest such bond that we found in the perfect crystal, calculated likewise, has its own level (+2/0) 0.89 eV above the valence-band top. The defect's state in DD-RSH-CAM lies 0.58 eV higher than it would with such holes in such bonds far away (by that bond's energy in the first supercell), so they are taken as the host's, and that method counts no charge from +4 up. At a charge of +2 the last holes include some on the host's atoms, up to 4.3 Å from the guest. Their level of 0.80 eV is hardly deeper, if at all, than that of a hole in the perfect crystal, which we estimate at 0.81 eV. So that charge isn't counted. Whether a charge more positive than 0 is stable isn't known.", "At each structure's end our DFT code searched for a lower electronic state, with the net spin free. The atoms were held in that search, so it can miss a state that is lower only once they have moved. At a charge of +4 the state that counts is that search's, with two unpaired electrons, and lies 2.44 eV below the state with no net spin from which the search began, which is part of its gain on relaxing. At a charge of +1 the state that counts is that search's, with five unpaired electrons, and lies 0.38 eV below the state with one unpaired electron from which the search began, which is part of its gain on relaxing. At a charge of 0 the state that counts is that search's, with four unpaired electrons, and lies 1.02 eV below the state with no net spin from which the search began, which is part of its gain on relaxing.", "At a charge of +2 the defect was also relaxed from the structure and spin that it has in HSE06, which gave the state that counts, whose gain on relaxing is from there. At a charge of +1 the defect was also relaxed from the structure and spin that it has in HSE06, which gave no clearly lower state that it holds tightly. At a charge of 0 the defect was also relaxed from the structure and spin that it has in HSE06, which gave no clearly lower state that it holds tightly.", "As the Fermi level rises through the gap, the defect's charge seems to go from +4 to +2, then 0, then −1. (+4/+2) isn't settled: at a charge of +3, a further electron may well be held like the one before it, but this method can't show by how much. Whatever that state's energy, the charges +4 and +2 cross 0.58 eV above the valence-band top and 5.84 eV below the conduction-band bottom. The charge of +2 may not be stable at all, since the state at a charge of +3 may lie lower. (+2/0) isn't settled, and came out 0.80 eV above the valence-band top and 5.62 eV below the conduction-band bottom. It takes more than one electron at once (negative U), and there the charge +1 lies 0.30 eV higher. (0/−1) isn't settled, and came out 3.09 eV above the valence-band top and 3.32 eV below the conduction-band bottom.", "Counting from the valence-band top, the study from r²SCAN's energies, in HSE06's gap of 5.3 eV, has (+2/+1) at 0.62 eV; (+1/0) at 1.36 eV; (0/−1) at 3.26 eV; (−1/−2) at 4.76 eV. That puts (+2/+1) 4.70 eV, (+1/0) 3.96 eV, (0/−1) 2.06 eV and (−1/−2) 0.56 eV below HSE06's conduction-band bottom.", "At a charge of 0, with four unpaired electrons and 84% of the atoms' spin on one Co, it has 6 O at 1.92 to 1.98 Å, where Al had 6 O at 1.90 Å. At a charge of −1, with three unpaired electrons and 91% of the atoms' spin on one Co, it has 6 O at 2.03 Å, where Al had 6 O at 1.90 Å. At a charge of +2, with two unpaired electrons and 59% of the atoms' spin on one Co, it has 6 O at 1.88 to 2.11 Å, where Al had 6 O at 1.90 Å. At a charge of +4, with two unpaired electrons and 55% of the atoms' spin on one Co, it has 6 O at 1.78 to 2.05 Å, where Al had 6 O at 1.90 Å, and lies 0.3 Å off the site, and one O atom has moved 1.1 Å off its site, and two O have formed a bond of 1.45 Å.", "The defect's own relaxation in DD-RSH-CAM gained 2.72 eV at +4, 0.89 eV at +2, 0.41 eV at +1, 1.04 eV at 0, 0.03 eV at −1 and 0.04 eV at −2.", "The following capture's numbers are only for information, and aren't settled, since its level isn't. At a charge of 0 the defect can capture an electron from the conduction-band bottom, which frees 3.32 eV. The atoms then move, by 2.0 amu^½ Å in mass-weighted distance, and give 1.17 eV to phonons, so the emission peaks at 2.15 eV. Of that relaxation, 0.42 eV is the correction for the cell's size, mostly for the ions' polarisation beyond it. The motion and its forces are only those within the cell. By the forces that set off that motion, the phonons' mean energy is 83 meV, and so the Huang–Rhys factor is 14. That makes the band 0.73 eV wide at half its height in the cold, and 0.76 eV at 300 K. The two states' parabolas cross 0.98 eV up, which is the classical barrier to capture without light. Any error in DD-RSH-CAM's gap passes into these energies.", "Where Co has a partly filled d or f shell, its levels are less sure, since its starting structures and spins come from semilocal functionals, and a hybrid too can misplace such a shell. Much of the conduction-band bottom lies on La, whose 4f levels r²SCAN misplaces, so the defect's levels are less sure than usual.", "In our tests on oxides of Zn, Cd or main-group metals, DD-RSH-CAM's gap was usually wider than the measured one, in nine of them by 0.7 eV on average. So this gap may be too wide, and levels may lie nearer one edge or both than is given.", "The search can miss holes that are trapped on separate anions, and the hybrid was given a further start for them only where its notes say so, on one choice of atoms. So a state with several holes may lie lower than any here, by some tenths of an eV or more, which would move or add levels on the valence band's side.", "No charge more positive than +4 was calculated, though it may reach one, so a level may be missing, and the formation energy too high."]}, "run_times": ["HSE06 single point, with a search for lower states, in our DFT code, 2 runs (80 atoms): 240 to 577 s each on 8 vCPUs (AMD EPYC, Intel Xeon).", "HSE06 relaxation, with a search for lower states, in our DFT code, 13 runs (80 atoms): 300 to 10,923 s each on 8 vCPUs (AMD EPYC, Intel Xeon).", "HSE06 band edges of the host in our DFT code (10 atoms): 9 s on 16 vCPUs (AMD EPYC).", "HSE06 relaxation of the host's own cell in our DFT code (10 atoms): 35 s on 8 vCPUs (Intel Xeon).", "HSE06 band edges of the host in our DFT code (10 atoms): 36 s on 8 vCPUs (Intel Xeon).", "DD-RSH-CAM single point, with a search for lower states, in our DFT code, 2 runs (80 atoms): 349 to 2,424 s each on 8 vCPUs (AMD EPYC).", "DD-RSH-CAM relaxation, with a search for lower states, in our DFT code, 13 runs (80 atoms): 354 to 27,624 s each on 8 vCPUs (AMD EPYC, Intel Xeon).", "DD-RSH-CAM band edges of the host in our DFT code (10 atoms): 19 s on 16 vCPUs (AMD EPYC).", "DD-RSH-CAM relaxation of the host's own cell in our DFT code (10 atoms): 54 s on 8 vCPUs (Intel Xeon).", "DD-RSH-CAM band edges of the host in our DFT code (10 atoms): 38 s on 8 vCPUs (AMD EPYC).", "HSE06 single point of a reference in our DFT code, 2 runs (1 to 2 atoms): 11 to 372 s each on 8 vCPUs (AMD EPYC).", "r²SCAN single point, with a search for lower states, in our DFT code, 6 runs (80 atoms): 42 to 884 s each on 8 vCPUs (AMD EPYC, Intel Xeon).", "r²SCAN single point of a reference in our DFT code, 2 runs (1 to 2 atoms): 3 to 17 s each on 8 vCPUs (AMD EPYC).", "G₀W₀ of the host in our DFT code (10 atoms): 23 s on 16 vCPUs (Intel Xeon).", "G₀W₀ of a doped supercell in our DFT code (80 atoms): 158 s on 16 vCPUs (Intel Xeon)."]}